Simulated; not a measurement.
{"formula": "YRuIrSi2", "space_group": "I-4m2", "property": "orbital make-up of the electronic states", "method": {"name": "r²SCAN, with Löwdin's projections of the states", "program": "our DFT code", "known_error": "In our tests on 61 crystals, our DFT code and VASP agreed within 0.05 eV on a centre and 1 point on a share nine times in ten, but another choice of orbitals often changes a share by 10 to 60% of itself, and typically moves a centre by 0.1 eV, or by 0.3 for an early metal's d and 0.7 for a metal's p."}, "notes": ["Our DFT code projects the states on free atoms' orbitals, made orthogonal by Löwdin's method, and our own script averages over energy, so counts and shares are approximate.", "A shell's centre is the mean energy of the middle 80% of its filled states, over all its element's atoms, and its marks are the means around their 10% and 90% points. Its count includes its share of the bonds, so a formally empty shell has one too.", "Energies are from the Fermi level, and states are counted down to −12 eV, or −17 for Y 4d and Si 3p. A shell may have gaps between its marks, so its centre is a mean and needn't be a level. Weight in a distant band can pull a mark far out, and the centre too.", "Densities of states are of both spins, and are converged to about 5%, except beside narrow peaks and in dips. Those at the Fermi level are averaged over about 0.1 eV, so beside a steep edge they take in its tail.", "The rest of the states lies in shells that aren't named, such as most elements' outer s, or in no orbital, as between the atoms. Most metals' empty p shells aren't projected on, so their neighbours' counts and shares take in part of that weight.", "The d shell of Y is wide enough to take in part of the neighbours' states, so its weight in the filled states and at the Fermi level can be too high.", "These states are calculated without spin–orbit coupling, which would split Ir 5d."], "values": {"filled_shells": {"Y 4d": {"electrons_per_atom": 2.0, "centre_eV": -2.94, "lower_mark_eV": -8.0, "upper_mark_eV": -0.4}, "Ru 4d": {"electrons_per_atom": 7.6, "centre_eV": -2.69, "lower_mark_eV": -5.6, "upper_mark_eV": -1.0}, "Ir 5d": {"electrons_per_atom": 8.1, "centre_eV": -3.59, "lower_mark_eV": -5.9, "upper_mark_eV": -1.5}, "Si 3p": {"electrons_per_atom": 2.8, "centre_eV": -4.1, "lower_mark_eV": -6.8, "upper_mark_eV": -1.4}}, "states_at_the_fermi_level_per_eV_per_atom": 0.3, "mean_states_per_eV_per_atom_in_ranges_from_the_fermi_level": {"−1.5 to 0 eV": 0.55, "−0.3 to 0 eV": 0.34, "0 to 0.3 eV": 0.28, "0 to 1.5 eV": 0.35}, "shares_at_the_fermi_level_percent": {"Y 4d": 29, "Ru 4d": 24, "Si 3p": 17, "Ir 5d": 13, "the rest": 16}, "states_at_the_fermi_level_per_eV_per_atom_of_its_element": {"Y 4d": 0.44, "Ru 4d": 0.36, "Ir 5d": 0.2, "Si 3p": 0.13}}, "structure": {"cell": {"a": 4.116, "c": 9.71}, "sites": [["Y", "2a", 0, 0, 0], ["Ru", "2c", 0, 0.5, 0.25], ["Ir", "2d", 0, 0.5, 0.75], ["Si", "4e", 0, 0, 0.3724]], "relaxed_in": "r²SCAN", "starting_structure": "a calculated one from the Open Quantum Materials Database"}, "ground_state": {"method": "r²SCAN", "program": "our DFT code", "energy_above_hull_meV_per_atom": 0, "magnetic_order": "none"}, "notes_on_the_results": {"notes": ["Within 1.5 eV of the Fermi level the density of states, per eV and atom and averaged over about 0.1 eV, is highest (0.99) at −1.35 eV. Within 1.5 eV of the Fermi level it is lowest (0.26) at +0.90 eV."]}, "run_times": {"this_property": ["Our DFT code, r²SCAN single point with density of states (5 atoms, 9×9×9 k-mesh, 17×17×17 k-mesh for the density of states): 40 s on 4 vCPUs (AMD EPYC)."]}}